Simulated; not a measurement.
{"formula": "CuVP2S6", "space_group": "P1", "property": "one free layer's structure and bands, and the energy to peel it off the crystal", "method": {"name": "r²SCAN+rVV10", "program": "dft", "known_error": "Layers with moments or a Hubbard U are all but untested against measurement, and in our tests of r²SCAN+rVV10 on others its exfoliation energies lay within the wide scatter of measurements for three crystals and 35% under the one measurement for a fourth, the gaps of 11 monolayers were on average a fifth narrower than tunnelling spectra give on a substrate (which itself narrows them), and the ionisation energies of three dichalcogenides were within 0.15 eV of the usual values on a substrate, so that with the narrow gaps their affinities came out 0.4 to 0.6 eV too large, while wide-gap BN's ionisation energy was 1.5 eV too small."}, "notes": ["A layer's two faces differ, and the crystal's layers all point one way, so the free layer's energy includes that of the field across it, which the crystal lacks.", "Here k is in the reciprocal vectors of the layer's cell.", "The layer is polar, so its ionisation energies and affinities are for its lower face and then its upper one, by the heights in its structure.", "The layer's values leave out spin–orbit coupling.", "The free layer keeps the order of spins that it has within the crystal, and no other was tried.", "The layer was relaxed with about 14 Å of vacuum between its images, keeping its symmetry, and wasn't tested for distortions or unstable vibrations. Its cell is converged to about 0.3% by its stress, with any steps made between relaxations in fixed cells.", "The space group and the ground state are the bulk crystal's, as are the sizes of the errors in the later notes, though their warnings about the method hold for the layer too.", "The remaining notes are on the crystal's structure and ground state.", "Without a U, the gap in r²SCAN+rVV10 of a compound with moments on an open d shell can be several times too narrow.", "r²SCAN+rVV10 can choose the wrong magnetic order, or give one to a crystal that really has none."], "caution": "Some of these results are doubtful; see the notes after them.", "values": {"exfoliation_energy_meV_per_Å2": 18.8, "exfoliation_energy_meV_per_atom": 58, "layer_band_gap_eV": 0.74, "layer_gap_is_direct": null, "layer_least_direct_gap_within_one_spin_eV": 0.82, "layer_least_direct_gap_at": "a point near k = (0.24, 0.12)", "layer_ionisation_energy_eV": [5.7, 6.32], "layer_electron_affinity_eV": [4.96, 5.58], "layer_step_in_vacuum_level_eV": 0.62, "layer_magnetic_order": "ferromagnetic", "layer_net_moment_μB_per_formula_unit": 2.0, "layer_thickness_between_outermost_nuclei_Å": 3.3, "layer_strain_when_freed_percent": {"least": -0.3, "greatest": -0.1}, "layer_spacing_in_the_crystal_Å": 6.44, "shortest_contact_between_layers_Å": 3.42}, "structure": {"free_layer": {"layer_group_in_its_standard_setting": "p1", "cell": {"a": 5.932, "b": 5.948, "gamma": 119.22}, "columns": ["element", "x", "y", "height_Å", "moment_within_its_sphere_μB"], "atoms": [["Cu", 0.0037, 0.9861, -1.108, -0.01], ["V", 0.3211, 0.6753, 0.096, 1.73], ["P", 0.6631, 0.3199, -1.041, 0.01], ["P", 0.6696, 0.329, 1.135, 0.01], ["S", 0.0096, 0.628, -1.65, -0.02], ["S", 0.6323, 0.9771, -1.627, -0.01], ["S", 0.3525, 0.3595, -1.589, -0.01], ["S", 0.6444, 0.6476, 1.553, -0.01], ["S", 0.0062, 0.349, 1.641, -0.01], ["S", 0.3517, 0.9859, 1.65, -0.04]], "relaxed_in": "r²SCAN+rVV10"}, "bulk_crystal": {"cell": {"a": 5.961, "b": 6.019, "c": 6.731, "alpha": 81.67, "beta": 73.09, "gamma": 59.56}, "sites": [["Cu", "1a", 0, 0, 0], ["V", "1a", 0.7071, 0.6831, 0.7711], ["P", "1a", 0.3437, 0.3401, 0.9496], ["P", "1a", 0.4522, 0.3355, 0.6113], ["S", "1a", 0.131, 0.3606, 0.5449], ["S", "1a", 0.3557, 0.9927, 0.0442], ["S", "1a", 0.5016, 0.6548, 0.5343], ["S", "1a", 0.6243, 0.3767, 0.0374], ["S", "1a", 0.7949, 0.9993, 0.5304], ["S", "1a", 0.9648, 0.6477, 0.0346]], "relaxed_in": "r²SCAN+rVV10", "starting_structure": "a calculated one from the Materials Project"}}, "ground_state": {"method": "r²SCAN+rVV10", "program": "dft", "energy_above_hull_meV_per_atom": 18, "magnetic_order": "ferromagnetic", "kind_of_order_is_decided_in_this_method": false}, "notes_on_the_results": {"notes": ["The layer's gap comes out indirect, with its valence top at a point near k = (0.17, 0.12) and its conduction bottom at k = (0.5, −0.5), but by under 0.1 eV, too little for the method to settle.", "The layer's gap in HSE06 isn't given, since that is set up only for a layer with a gap of its own whose two faces' vacuum levels differ by under 0.5 eV.", "The shortest contact between the crystal's layers is Cu–S, which may be partly a chemical bond, unlike those in the van der Waals crystals of our tests.", "The remaining notes are on the crystal's structure and ground state.", "The magnetic order is undecided, since the lowest states are too close to rank with confidence.", "The gap depends on the order: in r²SCAN+rVV10 and on the same k-points, another state, with opposed spins and no net moment, has a gap that is 0.08 eV wider."]}, "run_times": {"this_property": ["r²SCAN+rVV10 single point, 12 runs (10 atoms, spin-polarised): from 14 s (36 k-points, cell with vacuum) to 32 s (6×6×6 k-mesh) on 16 vCPUs (AMD EPYC), summing to 4.5 min.", "r²SCAN+rVV10 relaxation in a fixed cell, 5 runs (10 atoms, 36 k-points, spin-polarised, cell with vacuum): from 26 s to 27 s (both of those: 7 steps) on 16 vCPUs (AMD EPYC), summing to 2.2 min.", "r²SCAN+rVV10 single point with band energies, 3 runs (10 atoms, 36 k-points, spin-polarised, cell with vacuum): from 27 s (bands at 78 k-points) to 54 s (bands at 187 k-points) on 16 vCPUs (AMD EPYC), summing to 1.8 min.", "Together these used 2.3 vCPU-hours."]}}